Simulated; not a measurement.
{"property": "XPS core-level shifts at a defect", "host": "silicon", "formula": "Si", "space_group": "Fd-3m", "defect": "In on a site of Si next to an interstitial Ni", "symbol": "In_Si–Ni_i(+1)", "charge": 1, "series": ["Core-level shifts of the host's atoms around a guest on a site of Si next to an interstitial Ni in silicon"], "method": "Every value is calculated by DFT, and not measured, in the plane-wave PAW program VASP 6.6.1. The cell has 216 sites, on a lattice from r²SCAN in our DFT code, with one mean-value k-point, a cutoff of 320 eV, a finer grid for the density than usual and the PAW files In_d, Ni and Si_GW. The start is the lowest state of this charge in an earlier search of many sites, shapes and spins, in r²SCAN and HSE06. Its relaxation is in the meta-GGA r²SCAN, as a closed shell. That state's bonds, charges and core levels are used to choose at most three atoms, within 5.5 Å of the defect. On that structure, r²SCAN, the screened hybrid HSE06 and the GGA PBEsol give each one's binding energy as the difference of two total energies (ΔSCF), without and with a whole core hole. Its electron leaves the cell, the valence electrons relax, and the atoms and the other core electrons are held. The hole has no spin, and there is no spin–orbit coupling. Such an energy holds a constant of the PAW file, so only its shift is given, from a reference in the same supercell. Our own code aligns each cell with the perfect one by its far atoms' core levels, and takes out the potential of a charged defect's images, as Kumagai and Oba's point charges (Phys. Rev. B 89, 195205) in the crystal's calculated static permittivity. The warm-ups start from neutral atoms' density, which in a charged cell draws a harmless warning from VASP's mixer (BRMIX).", "definitions": "A positive shift is to a higher binding energy. It's that between two peaks of one sample, with one Fermi level, in the limit of few defects. A defect that moves the Fermi level also moves all the peaks together, which isn't counted. A charged defect's own potential is counted, with no screening by free carriers or by a nearby defect of the other sign. The initial-state part is from the Kohn–Sham core level in the ground state, and the screening part is the rest, which is negative where the electrons screen the hole better than at the reference. The final state is the one that an SCF with a closed shell reached, and there are no satellites, widths or intensities. Few atoms lie beside a dilute defect, so a shift doesn't show that its peak could be seen. A small v is a vacancy.", "lab_check": "This method missed its lab check, whose mark was a mean miss of 25%. On 36 shifts of a host's atom with one or two known bonds changed, r²SCAN's mean miss was 0.63 eV, or 56% of the measured shifts' mean size (59% in HSE06 and 52% in PBEsol). Of the 34 that were measured at 0.3 eV or more, it gave 33 the right sign and 1 almost no shift, but it gave the smaller shift of Si–H in silicon the wrong sign. All are lines of O, C, Si, Ge or As, so no metal's line was checked, and none was measured at a lone defect in a bulk crystal. They are of the same bond at a surface, at an interface or in a film, where its strain, screening and charge differ. Our shift was too large in 13 of the 14 where our defect was charged (mostly O–H), and too small in 15 of the 22 where it was neutral. On 6 shifts between two forms of a guest, mostly in heavily doped or implanted samples, r²SCAN's mean miss was 2.55 eV (89%), with every sign right. Most of that miss is from two shifts in SiO₂ between forms of opposite charge, which it made about 2.5 times too large.", "known_error": "In our tests in r²SCAN, a cell about twice as large moved 35 shifts at 16 charged defects by a mean 0.02 eV (1.5% of their mean size) and at most 0.08, and 12 shifts at 6 neutral ones by a mean 0.04 eV (6%) and at most 0.15, at a deep defect in silicon. A cutoff of 600 eV with harder PAW files for the light elements moved 20 shifts by a mean 0.01 eV (0.7%). Like atoms' core levels in the perfect cells differ by up to 0.04 eV, and mostly by under 0.01, so a shift of under 0.1 eV means little. Searching 61 defects again, with three times the random moves, found a lower state at 7 of their 183 stable charges (4%).", "notes": ["With one k-point, atoms that should be alike beside a deep defect in silicon can differ in their places and shifts, and the most shifted of them is the one given. ", "In our tests on a few gas molecules, the frozen core of this PAW file for Si made Si 2p shifts about 10% larger than all-electron ΔSCF's in PySCF with bonds to F or Cl, and about 20% with bonds to O."], "lines": [{"line": "Ni 2p", "atom": "Ni1", "which": "the defect's own Ni", "neighbours_in_r²SCAN": "5 Si at 2.27 to 2.35 Å and 1 In at 2.55 Å", "against": "the line of Ni_i(0) in the same crystal", "no_value": {"r²SCAN": "With the core hole, the far atoms feel about half of the usual charge or less, by a rough test of ours. So unless a filled defect level is only polarised, the valence band may have given the defect much of an electron, leaving a hole spread over the cell, whose energy this cell can't give."}}, {"line": "In 3d", "atom": "In2", "which": "the defect's own In", "neighbours_in_r²SCAN": "4 Si at 2.48 to 2.73 Å and 1 Ni at 2.55 Å", "against": "the line of In_Si(-1) in the same crystal", "no_value": {"r²SCAN": "With the core hole, the far atoms feel about half of the usual charge or less, by a rough test of ours. So unless a filled defect level is only polarised, the valence band may have given the defect much of an electron, leaving a hole spread over the cell, whose energy this cell can't give."}}, {"line": "Si 2p", "atom": "Si4", "which": "the Si whose bonds the defect changes most, or one of several such, which is on or near a site of its own, 2.3 Å from the nearest part of the defect", "neighbours_in_r²SCAN": "1 Ni at 2.32 Å, 3 Si at 2.33 to 2.36 Å and 1 In at 2.73 Å", "against": "the line of Si in the perfect crystal", "note": "With the hole the lowest empty level lies only 0.19 eV in r²SCAN and 0.16 eV in PBEsol above the highest filled one, at this k-point, and the far atoms feel only part of the charge that they do of a hole in the perfect crystal (59% in r²SCAN, 73% in HSE06 and 59% in PBEsol). So some charge may have fallen towards that hole, or another final state may lie close by, and this shift is less sure.", "shift_eV": {"r²SCAN": 0.12, "HSE06": 0.22, "PBEsol": 0.1}, "agreement_between_methods": "The three methods don't settle the sign, as at least one is within 0.1 eV of zero. They span 0.12 eV, or 82% of their mean size.", "parts_in_r²SCAN_eV": {"initial_state": 0.37, "screening": -0.25}, "alignment_and_images_included_in_r²SCAN_eV": 0.25, "reference_sites_in_r²SCAN": [{"neighbours": "4 Si at 2.36 Å"}]}], "structure_in_r²SCAN": {"shape": "One Ni lies between the sites, with 5 Si at 2.27 to 2.35 Å and 1 In at 2.55 Å. One In lies on a 4-fold site of Si, with 4 Si at 2.48 to 2.73 Å and 1 Ni at 2.55 Å. Those two atoms are 2.55 Å apart.", "largest_force_eV_per_Å": 0.03, "triplet_above_the_closed_shell_at_this_structure_and_k_point_eV": 0.32, "nearest_and_most_shifted_atoms": {"columns": "atom, x, y and z (Å from the defect's middle), and initial-state shift (eV; In 3d, Ni 2p and Si 2p) from its own site in the perfect crystal, or for one of the defect's own atoms from its reference", "rows": ["Ni1 -0.317 -0.316 1.192 +0.74", "In2 0.317 0.316 -1.192 +1.18", "Si3 -1.053 -1.052 3.211 +0.58", "Si4 -1.149 1.769 0.592 +0.37", "Si5 1.768 -1.147 0.592 +0.36", "Si6 -2.512 0.284 1.775 +0.41", "Si7 0.284 -2.511 1.774 +0.41", "Si8 1.825 1.827 -2.459 -0.08", "Si9 -1.198 -1.196 -2.475 -0.16", "Si10 1.676 1.677 3.144 +0.27", "Si11 0.322 0.323 4.522 +0.26", "Si12 0.329 3.088 1.811 +0.24", "Si13 3.087 0.330 1.811 +0.24", "Si14 -1.078 -3.814 0.367 +0.23", "Si15 -3.815 -1.077 0.367 +0.23", "Si16 -2.464 -2.463 -0.985 +0.16", "Si17 2.986 -2.376 -1.016 +0.45", "Si18 -2.376 2.987 -1.015 +0.45", "Si19 1.675 -3.789 3.179 +0.36", "Si20 -3.790 1.677 3.179 +0.36"]}, "references": {"In_Si(-1)": "One In lies on a 4-fold site of Si, with 4 Si at 2.52 Å.", "Ni_i(0)": "One Ni lies between the sites, with 6 Si at 2.29 to 2.35 Å."}, "primitive_cell_Å": ["0.0000 2.7221 -2.7221", "-2.7221 -2.7221 0.0000", "0.0000 2.7221 2.7221"], "supercell_matrix": [[-3, -6, -3], [-3, 0, 3], [-3, 0, -3]], "nearest_image_Å": 16.3}, "run_times": ["r²SCAN relaxation in VASP, with core levels and a triplet's single point, 3 runs (216 to 217 atoms): 1,149 to 3,267 s each on 16 vCPUs (AMD EPYC, Intel Xeon).", "r²SCAN relaxation of the perfect cell in VASP, with core levels (216 atoms): 389 s on 16 vCPUs (AMD EPYC).", "r²SCAN single point in VASP, and its Bader charges in critic2 (216 atoms): 1,097 s on 16 vCPUs (AMD EPYC).", "r²SCAN single points without a core hole and with each, in VASP, from a semilocal warm-up, 4 runs (216 to 217 atoms): 558 to 4,744 s each on 16 vCPUs (AMD EPYC).", "HSE06 single point without a core hole, in VASP, from a semilocal warm-up, 2 runs (216 to 217 atoms): 1,263 to 3,498 s each on 16 vCPUs (AMD EPYC).", "HSE06 single point with a core hole, in VASP, from a semilocal warm-up, 2 runs (216 to 217 atoms): 1,103 to 2,390 s each on 16 vCPUs (AMD EPYC).", "PBEsol single points without a core hole and with each, in VASP, from a semilocal warm-up, 2 runs (216 to 217 atoms): 772 to 2,810 s each on 16 vCPUs (AMD EPYC).", "PBEsol single point without a core hole, in VASP, from a semilocal warm-up (216 atoms): 176 s on 16 vCPUs (AMD EPYC)."]}